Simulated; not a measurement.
{"formula": "LiTaFeGe", "space_group": "F-43m", "property": "Mössbauer parameters", "of": {"nucleus": "57Fe"}, "method": {"name": "r²SCAN", "program": "dft", "known_error": "In our tests its isomer shifts missed 37 measured ones by 0.07 mm/s on average, and its splittings were typically a quarter off, but far more in FeSi, FeP and FeSe and where d orbitals are nearly degenerate."}, "notes": ["The parameters are for atoms at rest. Velocities are for the γ ray of 14.41 keV.", "The isomer shift is against α-iron, at room temperature, from the density at the nucleus by a straight line that is fitted to the measured shifts of 37 sites.", "The values leave out spin–orbit coupling.", "The remaining notes are on the crystal's structure and ground state.", "r²SCAN puts the magnetic metals Cr, Fe and Co too low in energy beside many of their compounds, so one that has been made can seem unstable, most of all where that element is among its competing phases.", "In an intermetallic compound, boride, carbide or silicide of a transition metal, the gap in r²SCAN can be too wide as well as too narrow."], "values": {"sites": {"Fe": {"isomer_shift_mm_per_s": 0.0, "quadrupole_splitting_mm_per_s": 0}}}, "structure": {"cell": {"a": 5.856}, "sites": [["Li", "4a", 0, 0, 0], ["Ta", "4c", 0.25, 0.25, 0.25], ["Fe", "4b", 0.5, 0.5, 0.5], ["Ge", "4d", 0.75, 0.75, 0.75]], "relaxed_in": "r²SCAN", "starting_structure": "a calculated one from the Open Quantum Materials Database"}, "ground_state": {"method": "r²SCAN", "program": "dft", "energy_above_hull_meV_per_atom": 138, "magnetic_order": "none"}, "notes_on_the_results": {"notes": ["By Löwdin's projections, Fe's d orbitals hold 7.08 electrons. These counts move charge from anions to cations, so they compare only between sites with like neighbours, and to about 0.03 electron."]}, "run_times": {"this_property": ["r²SCAN single point with electric field gradients (4 atoms, 9×9×9 k-mesh): 7 s on 4 vCPUs (Intel Xeon).", "r²SCAN single point (4 atoms, 9×9×9 k-mesh): 7 s on 4 vCPUs (Intel Xeon).", "Together these used 56 vCPU-seconds."]}}